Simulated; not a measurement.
{"formula": "Ca3Al3TaSi2O14", "space_group": "P321", "property": "Seebeck coefficient against doping and temperature", "of": {"carriers": "electrons"}, "method": {"name": "Boltzmann equation at a constant relaxation time, on HSE06's bands with spin–orbit coupling, as our own script fitted them to its levels and r²SCAN's", "program": "The DFT code and BoltzTraP2 26.3.1", "known_error": "In our only tests with gaps over 1 eV in r²SCAN, on three oxides and TiCoSb, whose gaps reach 2.2 eV, it fell short of all 14 measured coefficients, typically by a third."}, "notes": ["BoltzTraP2 interpolated the bands from 53 k-points that symmetry leaves distinct, and misses further points near the edges by about 3 meV.", "Each mass is that of one parabolic band with as many electrons and the same conductivity or Seebeck coefficient.", "While one sign of carrier conducts, the coefficient depends on how the relaxation time changes with energy, and not on its length. The second set of values has scattering in proportion to the density of states, which in doped crystals missed measurements by more, nearly always falling short, and sometimes had the wrong sign.", "The highest power factor is sought among the dopings of 10¹⁷ to 10²¹ per cm³ that give the coefficient the carriers' own sign, and leave the Fermi level within 0.5 eV of the gap.", "Doping only moves the Fermi level in the static crystal's bands, which is crude at 10²¹ per cm³. Phonon drag and polarons are left out, and whether the crystal can be so doped or so heated isn't calculated.", "The remaining notes are on the crystal's structure and ground state.", "In a wide-gap oxide of Ti, V, Nb, Ta, Mo or W, the gap in r²SCAN is typically 0 to 15% below the measured edge of absorption, by our tests."], "caution": "Some of these results are doubtful; see the notes after them.", "values": {"net_doping_per_cm3": [1e+18, 1e+19, 1e+20, 1e+21], "seebeck_coefficient_microvolt_per_K": {"300 K": [-738, -540, -344, -155], "600 K": [-780, -582, -383, -180], "900 K": [-792, -593, -394, -190]}, "seebeck_coefficient_with_scattering_by_density_of_states_microvolt_per_K": {"300 K": [-670, -472, -282, -140], "600 K": [-766, -568, -370, -177], "900 K": [-787, -590, -391, -190]}, "seebeck_coefficient_by_axis_microvolt_per_K": {"a": {"300 K": [-646, -447, -251, -68], "600 K": [-726, -528, -330, -138], "900 K": [-769, -572, -374, -180]}, "c": {"300 K": [-743, -545, -348, -158], "600 K": [-782, -583, -384, -181], "900 K": [-792, -594, -395, -190]}}, "conductivity_over_relaxation_time_1e18_per_ohm_m_s": {"300 K": [0.0072, 0.072, 0.71, 6.3], "600 K": [0.0053, 0.053, 0.52, 4.8], "900 K": [0.004, 0.04, 0.4, 3.6]}, "conductivity_over_relaxation_time_by_axis_1e18_per_ohm_m_s": {"a": {"300 K": [0.00054, 0.0054, 0.049, 0.26], "600 K": [0.00022, 0.0021, 0.021, 0.16], "900 K": [0.00014, 0.0014, 0.013, 0.11]}, "c": {"300 K": [0.021, 0.21, 2.0, 18], "600 K": [0.015, 0.15, 1.5, 14], "900 K": [0.012, 0.12, 1.2, 11]}}, "fermi_level_above_the_conduction_band_bottom_eV": {"300 K": [-0.16, -0.1, -0.04, 0.04], "600 K": [-0.37, -0.25, -0.13, 0.0], "900 K": [-0.6, -0.42, -0.24, -0.05]}, "conductivity_mass_in_electron_masses": {"300 K": [3.9, 3.9, 4.0, 4.5], "600 K": [5.3, 5.3, 5.4, 5.8], "900 K": [7.1, 7.1, 7.1, 7.7]}, "seebeck_mass_in_electron_masses": {"300 K": [6.7, 6.7, 6.7, 6.4], "600 K": [4.6, 4.6, 4.6, 4.0], "900 K": [3.4, 3.4, 3.3, 2.9]}, "highest_power_factor_over_relaxation_time_1e10_W_per_m_K2_s": {"300 K": 15, "600 K": 16, "900 K": 13}, "doping_at_that_power_factor_per_cm3": {"300 K": 8e+20, "600 K": 9e+20, "900 K": 9e+20}, "seebeck_coefficient_at_that_power_factor_microvolt_per_K": {"300 K": -177, "600 K": -194, "900 K": -201}, "gap_of_these_bands_eV": 6.38}, "structure": {"cell": {"a": 8.019, "c": 4.909}, "sites": [["Ca", "3e", 0.4231, 0, 0], ["Al", "3f", 0.7428, 0, 0.5], ["Ta", "1a", 0, 0, 0], ["Si", "2d", "1/3", "2/3", 0.4559], ["O", "2d", "1/3", "2/3", 0.7814], ["O", "6g", 0.0917, 0.2269, 0.7586], ["O", "6g", 0.1551, 0.6834, 0.3198]], "relaxed_in": "r²SCAN", "starting_structure": "a calculated one from the Materials Cloud three-dimensional crystals database, as copied in the data set Massive Atomic Diversity"}, "ground_state": {"method": "r²SCAN", "program": "dft", "energy_above_hull_meV_per_atom": 13, "magnetic_order": "none"}, "notes_on_the_results": {"notes": ["The bands are r²SCAN's, corrected by a fit to HSE06's own levels at 36 k-points. Near the edges the fit misses a point that is left out of it by about 2 meV, on average.", "The bands have a gap of 6.38 eV, against a gap of 5.24 eV in r²SCAN with spin–orbit coupling.", "Within 0.3 eV of their bottom, the conduction bands have minima at Γ (one valley), at H (one valley, 0.05 eV higher) and at a point near k = (0.17, 0, 0.22) (2 valleys, in one spin–orbit branch, 0.23 eV higher). Here k is in the reciprocal axes of the conventional cell. Valleys with a barrier of under 15 meV between them count as one. Where the coupling parts the spins, a valley that is named for a point may lie beside it.", "The values without an axis are for grains of all orientations side by side. It can conduct under 5% as well in the plane of a and b as it does at best, so the coefficient there is of little use."]}, "run_times": {"this_property": ["r²SCAN+SOC single point with band energies, 3 runs (23 atoms, 36 k-points): from 19 s (bands at 6 k-points) to 71 s (bands at 66 k-points) on 16 vCPUs (AMD EPYC), summing to 2.0 min.", "Gaussian-process model of a hybrid's correction to the bands, 3 runs: 1 s each on 4 vCPUs (Intel Xeon), summing to 3 s.", "HSE06+SOC single point with band energies, 2 runs (23 atoms, 16 k-points, light settings): 5.7 min (bands at 12 k-points) and 7.8 min (bands at 18 k-points) on 16 vCPUs (AMD EPYC).", "BoltzTraP2, band interpolation and Boltzmann transport (23 atoms, 34 bands, 53 irreducible k-points): 8 s on 4 vCPUs (AMD EPYC).", "BoltzTraP2, band interpolation and search for valleys (23 atoms, 34 bands, 53 irreducible k-points): 3 s on 4 vCPUs (AMD EPYC).", "Together these used 4.1 vCPU-hours."]}}